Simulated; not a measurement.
{"formula": "LaMg9Al3", "space_group": "C2/m", "property": "plasma frequency and Fermi velocity", "method": {"name": "r²SCAN", "program": "The DFT code and BoltzTraP2 26.3.1", "known_error": "In our tests on 28 metals, its plasma frequencies missed the measured ones by 13% in the median and were mostly too high, most of all in the magnets Fe and FeSn, at 1.7 and 2.6 times the measured."}, "notes": ["BoltzTraP2 interpolated the bands from 4599 irreducible k-points. The sums over the Fermi surface are at 300 K, without spin–orbit coupling. The plasma frequency is Drude's, unscreened. All electrons are taken to have one mean free path λ, which isn't calculated. Correlations that make electrons heavier are left out."], "structure": {"cell": {"a": 5.733, "b": 14.084, "c": 7.668, "beta": 112.07}, "sites": [["La", "2a", 0, 0, 0], ["Mg", "2c", 0, 0, 0.5], ["Mg", "8j", 0.1042, 0.3907, 0.2133], ["Mg", "8j", 0.1782, 0.1778, 0.3486], ["Al", "2d", 0, 0.5, 0.5], ["Al", "4e", 0.25, 0.25, 0]], "relaxed_in": "r²SCAN", "starting_structure": "a calculated one from the Alexandria database"}, "values": {"plasma_frequency_eV": 4.08, "rms_fermi_velocity_1e5_m_per_s": 6.09, "resistivity_times_mean_free_path_1e-16_ohm_m2": 19.6, "lowest_plasma_frequency_eV": 3.33, "highest_plasma_frequency_eV": 5.13, "resistivity_times_mean_free_path_along_best_axis_1e-16_ohm_m2": 13.4, "resistivity_times_mean_free_path_along_worst_axis_1e-16_ohm_m2": 26.6}, "ground_state": {"method": "r²SCAN", "program": "dft", "energy_above_hull_meV_per_atom": 36, "magnetic_order": "none"}, "notes_on_the_results": {"notes": ["The plasma frequency is 5.13 eV at 4° from a, 3.53 at 4° from the normal to the ab plane and 3.33 along b, with a root mean square of 4.08. On their own k-mesh, these sums have 0.38 states per eV and atom at the Fermi level.", "The resistivity times λ is 13.4 × 10⁻¹⁶ Ω m² at 4° from a, 24.1 at 4° from the normal to the ab plane and 26.6 along b, with a harmonic mean of 19.6."]}, "run_times": {"this_property": ["r²SCAN single point with band energies, 10 runs (13 atoms, 192 k-points): from 12 s (bands at 97 k-points) to 62 s (bands at 2,300 k-points) on 16 vCPUs (AMD EPYC), summing to 4.4 min.", "BoltzTraP2, band interpolation and Boltzmann transport, 4 runs (13 atoms): from 4 s (5 bands, 97 irreducible k-points) to 16 s (6 bands, 1,646 irreducible k-points) on 4 vCPUs (AMD EPYC), summing to 31 s.", "BoltzTraP2, band interpolation and Boltzmann transport (13 atoms, 6 bands, 4,599 irreducible k-points): 76 s on 32 vCPUs (AMD EPYC).", "Together these used 1.9 vCPU-hours."]}}